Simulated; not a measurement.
{"formula": "BaLaMgTaO6", "space_group": "F-43m", "property": "infrared spectrum", "method": {"name": "r²SCAN, from the harmonic vibrations at Γ and the Born charges", "program": "dft", "known_error": "In our tests of r²SCAN on 200 measured infrared and Raman lines of 41 crystals, half of the frequencies were within 1.6% and nine in ten within 7%, soft ones worst, but no intensity was compared with a measurement."}, "notes": ["By symmetry, the optical modes are A1 + E, seen in Raman spectra alone; 6T2, seen in both Raman and infrared spectra; and 2T1, seen in neither.", "Only a few kinds of bond are examined in naming a mode's motion, so it may also stretch others.", "The lines are at their harmonic, transverse frequencies, and a negative one is imaginary. Stability away from Γ wasn't calculated. Intensities are areas, averaged over directions and for a mole of the formula as it's written. A relative one has the largest as 100, and is null where symmetry forbids the line. Only the main shares of the kinetic energy are given.", "The values leave out spin–orbit coupling.", "The remaining notes are on the crystal's structure and ground state.", "In a wide-gap oxide of Ti, V, Nb, Ta, Mo or W, the gap in r²SCAN is typically 0 to 15% below the measured edge of absorption, by our tests."], "caution": "Some of these results are doubtful; see the notes after them.", "values": {"infrared_active_lines": 6, "strongest_line_cm-1": null, "as_calculated_for_the_unstable_structure": {"strongest_line_cm-1": 257, "its_intensity_km_per_mol": 3644, "total_intensity_km_per_mol": 9610, "highest_polar_longitudinal_frequency_cm-1": 715, "lines": [{"frequency_cm-1": -197, "symmetry": "T1", "relative_intensity": null, "raman_active": false, "kinetic_energy": "O 100%"}, {"frequency_cm-1": -85, "symmetry": "T2", "relative_intensity": 62, "raman_active": true, "kinetic_energy": "La 65%, O 28%"}, {"frequency_cm-1": 142, "symmetry": "T2", "relative_intensity": 10, "raman_active": true, "kinetic_energy": "Ba 75%"}, {"frequency_cm-1": 245, "symmetry": "T1", "relative_intensity": null, "raman_active": false, "kinetic_energy": "O 100%"}, {"frequency_cm-1": 257, "symmetry": "T2", "relative_intensity": 100, "raman_active": true, "kinetic_energy": "O 51%, Ta 42%"}, {"frequency_cm-1": 377, "symmetry": "T2", "relative_intensity": 20, "raman_active": true, "kinetic_energy": "Mg 93%", "motion": "stretches Mg–O"}, {"frequency_cm-1": 414, "symmetry": "T2", "relative_intensity": 5, "raman_active": true, "kinetic_energy": "O 99%"}, {"frequency_cm-1": 603, "symmetry": "E", "relative_intensity": null, "raman_active": true, "kinetic_energy": "O 100%", "motion": "stretches Ta–O and Mg–O"}, {"frequency_cm-1": 618, "symmetry": "T2", "relative_intensity": 68, "raman_active": true, "kinetic_energy": "O 97%", "motion": "stretches Ta–O and Mg–O"}, {"frequency_cm-1": 823, "symmetry": "A1", "relative_intensity": null, "raman_active": true, "kinetic_energy": "O 100%", "motion": "stretches Ta–O and Mg–O"}]}}, "structure": {"cell": {"a": 8.049}, "sites": [["Ba", "4a", 0, 0, 0], ["La", "4b", 0.5, 0.5, 0.5], ["Mg", "4c", 0.25, 0.25, 0.25], ["Ta", "4d", 0.75, 0.75, 0.75], ["O", "24g", 0.5044, 0.25, 0.25]], "relaxed_in": "r²SCAN", "starting_structure": "a calculated one from the Materials Project"}, "ground_state": {"method": "r²SCAN", "program": "dft", "energy_above_hull_meV_per_atom": 58, "magnetic_order": "none"}, "notes_on_the_results": {"notes": ["No line or strength counts as a value, since the structure is unstable.", "The Born charges, as means over directions and each element's atoms, are 2.75 for Ba, 4.51 for La, 2.49 for Mg, 5.80 for Ta and −2.59 for O. A line's dipole needn't follow from the mean Born charges, since their principal values run from −3.37 to −2.03 for O.", "An imaginary frequency means that in r²SCAN the crystal would distort along that vibration. Moving the atoms along the vibration at 197i cm⁻¹ would lower the space group to I-4, R3 or Cm, or further, depending on how its components are combined."]}, "run_times": {"this_property": ["r²SCAN DFPT Γ-point phonons, permittivity and Born charges with their ground state (10 atoms, 4×4×4 k-mesh, further k-points of its own for the field's response): 50 s on 4 vCPUs (Intel Xeon)."]}}